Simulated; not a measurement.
{"formula": "Mg6In3Al", "space_group": "P-3m1", "property": "plasma frequency and Fermi velocity", "method": {"name": "r²SCAN", "program": "The DFT code and BoltzTraP2 26.3.1", "known_error": "In our tests on 28 metals, its plasma frequencies missed the measured ones by 13% in the median and were mostly too high, most of all in the magnets Fe and FeSn, at 1.7 and 2.6 times the measured."}, "notes": ["BoltzTraP2 interpolated the bands from 5960 irreducible k-points. The sums over the Fermi surface are at 300 K, without spin–orbit coupling. The plasma frequency is Drude's, unscreened. All electrons are taken to have one mean free path λ, which isn't calculated. Correlations that make electrons heavier are left out."], "structure": {"cell": {"a": 3.255, "c": 24.568}, "sites": [["Mg", "2d", "1/3", "2/3", 0.1008], ["Mg", "2d", "1/3", "2/3", 0.4066], ["Mg", "2d", "1/3", "2/3", 0.7954], ["In", "1a", 0, 0, 0], ["In", "2c", 0, 0, 0.3056], ["Al", "1b", 0, 0, 0.5]], "relaxed_in": "r²SCAN", "starting_structure": "a calculated one from the Alexandria database"}, "values": {"plasma_frequency_eV": 7.72, "rms_fermi_velocity_1e5_m_per_s": 11.6, "resistivity_times_mean_free_path_1e-16_ohm_m2": 10.2, "lowest_plasma_frequency_eV": 6.93, "highest_plasma_frequency_eV": 8.09, "resistivity_times_mean_free_path_along_best_axis_1e-16_ohm_m2": 9.5, "resistivity_times_mean_free_path_along_worst_axis_1e-16_ohm_m2": 12.1}, "ground_state": {"method": "r²SCAN", "program": "dft", "energy_above_hull_meV_per_atom": 94, "magnetic_order": "none"}, "notes_on_the_results": {"notes": ["The plasma frequency is 8.09 eV in the ab plane and 6.93 along c, with a root mean square of 7.72. On their own k-mesh, these sums have 0.38 states per eV and atom at the Fermi level.", "The resistivity times λ is 9.50 × 10⁻¹⁶ Ω m² in the ab plane and 12.1 along c, with a harmonic mean of 10.2."]}, "run_times": {"this_property": ["r²SCAN single point with band energies (10 atoms, 288 k-points, bands at 48 k-points): 16 s on 4 vCPUs (AMD EPYC).", "r²SCAN single point with band energies, 12 runs (10 atoms, 288 k-points): from 10 s (bands at 108 k-points) to 42 s (bands at 2,165 k-points) on 16 vCPUs (AMD EPYC), summing to 4.7 min.", "BoltzTraP2, band interpolation and Boltzmann transport, 5 runs (10 atoms, 9 bands): from 16 s (48 irreducible k-points) to 37 s (2,165 irreducible k-points) on 4 vCPUs, summing to 1.8 min.", "BoltzTraP2, band interpolation and Boltzmann transport (10 atoms, 9 bands, 5,960 irreducible k-points): 2.2 min on 32 vCPUs (Intel Xeon).", "Together these used 2.6 vCPU-hours."]}}